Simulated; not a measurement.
{"formula": "TbFeO3", "space_group": "Pnma", "property": "the electronic and static permittivities, Born charges and optical vibrations at Γ", "method": {"name": "the dielectric response, starting from the crystal as relaxed in HSE06", "program": "our DFT code", "run_in": "HSE06", "as_run": ["Our DFT code calculated the response to a field and the vibrations at Γ by perturbation theory in HSE06, for the relaxed crystal, in its magnetic order. The force constants come from a coarser k-mesh than usual, on which soft polar vibrations come out too soft."], "by_quantity": ["birefringence: HSE06, of the electrons alone, at long wavelengths; in size", "refractive index: HSE06, of the electrons alone, at long wavelengths"], "in_general": "Perturbation theory gives the electronic permittivity and, except in most magnets, the Born charges. Where it can't take the ground state's functional, another stands in. Harmonic vibrations give the ions' part. Against measurements, r²SCAN's electronic permittivity was typically 5% off (HSE06's 2%), at worst 31% high or 66% low, and the top frequency 3%. Across 120 crystals, r²SCAN's static permittivity was typically 4% off below 20, and 21% above. Our DFT code gives the electrons' response and force constants. A repeat uses VASP. Our own scripts take slopes where runs give only forces or Berry phases, impose symmetry and sum rules, find the modes, and apply Gonze and Lee's formulas.", "caveats": ["Our PAW files hold the 4f electrons of Tb in the core, as those of a trivalent ion, so its 4f moments and levels are left out unless a method treats that shell by name."]}, "notes": ["Our DFT code calculated the response to a field and the vibrations at Γ by perturbation theory in HSE06, for the relaxed crystal, in its magnetic order. The force constants come from a coarser k-mesh than usual, on which soft polar vibrations come out too soft."], "values": {"electronic_permittivity": 5.0, "static_permittivity": 25.6, "refractive_index": 2.237, "birefringence": 0.048, "lowest_optical_vibration_at_Γ_in_cm⁻¹": 81, "highest_vibration_at_Γ_without_the_longitudinal_shift_in_cm⁻¹": 669, "highest_vibration_at_Γ_with_the_longitudinal_shift_in_cm⁻¹": 669}, "structure": {"cell": {"a": 5.594, "b": 7.624, "c": 5.292}, "sites": [["Tb", "4c", 0.0674, 0.25, 0.4814], ["Fe", "4a", 0, 0, 0], ["O", "4c", 0.4621, 0.25, 0.6088], ["O", "8d", 0.1969, 0.5563, 0.6951]], "relaxed_in": "HSE06", "starting_structure": "a measured one from the Crystallography Open Database"}, "notes_on_the_results": {"notes": ["Electronic permittivity ε∞, with the ions held: 5.11 along a, 4.89 along b and 5.01 along c, with a mean of 5.00. Well below the gap and above the vibrations, the mean gives a refractive index of 2.237, and the birefringence is 0.048.", "Born charges in e, as means over directions: Tb +3.86, Fe +4.01, O1 −2.63 (principal values −3.23, −2.73 and −1.93), O2 −2.62 (principal values −3.36, −2.35 and −2.15).", "Static permittivity, with the ions free and the cell held: 23.9 along a, 26.5 along b and 26.5 along c, with a mean of 25.6. Of the 20.6 that the ions add to the mean, 3.17 comes from the vibration at 247 cm⁻¹ (kinetic energy 66% Fe and 31% O), 2.97 from that at 156 cm⁻¹ (48% O, 32% Tb and 21% Fe) and 2.86 from that at 308 cm⁻¹ (57% Fe and 40% O). The lowest vibration that adds 0.1 or more is at 113 cm⁻¹ (79% Tb and 18% Fe), and adds 0.15. The polar vibrations' mean frequency, weighted by what each adds and taken over inverse squares, is 225 cm⁻¹.", "Optical vibrations at Γ, without the longitudinal shift, run from 81 to 669 cm⁻¹, and number 57. The lowest one's kinetic energy is 82% Tb and 10% O, and the highest one's 100% O. With the field that a long polar wave brings, the polar vibrations reach 655 cm⁻¹ at most, so the highest frequency is still the 669 of one that isn't polar."]}, "run_times": {"this_calculation": ["Our DFT code, HSE06 DFPT Γ-point phonons with their ground state (20 atoms, 24 k-points, spin-polarised): 37 min on 32 vCPUs (Intel Xeon).", "Our DFT code, HSE06 single point (20 atoms, 24 k-points, spin-polarised): 1.9 min on 16 vCPUs (AMD EPYC).", "Our DFT code, HSE06 DFPT permittivity and Born charges with their ground state (20 atoms, 24 k-points, spin-polarised): 9.3 min on 32 vCPUs (AMD EPYC).", "Together these used 25 vCPU-hours."]}}